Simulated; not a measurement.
{"step": "BH3* → BH2* + H*", "covered_by": "Me-amd*, 4 in the cell, or 2.5 a nm²", "abbreviations": {"Me-amd": "N,N'-dimethylacetamidinate, C4H9N2"}, "face": "Ir(111)", "about": "Part of a network of reactions for the thermal atomic layer deposition of Ir on itself. The slab was cut from the crystal at rev-vdW-DF2's lattice (a = 3.859 Å), and is 11.1 Å thick, with its lowest 67% of atoms held. In rev-vdW-DF2's tests of this slab with Cl, CO and an adatom, a finer k-mesh than the energies' moved an energy of adsorption by up to 0.02 eV (1.0%), a wider cell (where the site was the same) by 0.05 eV (2.3%), and more held layers by 0.06 eV (2.9%), where the percentages are of those energies' mean size.", "method": "Plane-wave PAW DFT in our DFT code. rev-vdW-DF2 made the structures and vibrations, from starts that learned potentials proposed, and r²SCAN+rVV10, optB88-vdW and RPBE are single points on those structures. optB88-vdW is close kin to rev-vdW-DF2, so their agreement shows little. RPBE has no dispersion, so it binds large fragments too weakly, to the slab and to each other. A star marks what is adsorbed. Energies are electronic, with no zero-point energy unless they say so. PET-MAD ran with D3 dispersion. The slab is Ir150, with its lowest 100 atoms held, in a cell of 1.61 nm² by 30 Å, with a dipole correction. Its k-mesh is 2×2 shifted for structures and 3×3 shifted for energies, which are extrapolated from a Gaussian smearing of 0.2 eV. Each energy had a search for lower electronic states. rev-vdW-DF2's also tested for a magnet, and the other methods have spin only where it found one. In a bond or a structure the slab's atoms are marked (s) and the layer's (l), and z is from the slab's highest atom under the layer alone. Atoms count as bonded within 1.22 times the sum of their covalent radii plus 0.1 Å, and hollows of different stacking aren't told apart. Wavenumbers are with the slab held still, so by the reduced mass the stretch of a bond to one of its atoms is too low, by up to about half where that atom is much the lighter. The layer is held still too, so the stretch of a heavy atom's bond to one of its light atoms can be several times too low. The layer's copies are spectators, and whatever the equation names is added to them. Every structure has that same count, which stay whole on the slab but are arranged anew, and its energy is taken against the layer alone, as its own search arranged it, which needn't be the lowest way. What is added can squeeze the spectators into the rest of a small cell, which can cost more than on a wide face at this coverage. Only a metal atom that is added, bare or in a complex, may bond to spectators, and not if one of its ligands is their like. Any other bond to one counts as another species, and so as another step. Whether such a layer would form, or last at a process's temperature, isn't tested here. Each reactant and product is at its lowest found, in a cell of its own with the whole layer.", "the_layer_alone_in_rev-vdW-DF2": {"copies_by_their_bonds": {"N to 1 Ir (×2)": 4}}, "search": "The learned potential PET-MAD began 18 scans and 40 guesses with the bonds half made, tried tops in 96 further arrangements of the spectators, and refined the lowest. DFT tried 3 of its lowest paths, and a lower one may exist. Moves between sites, of the spectators too, are taken to be faster than the step.", "known_errors": ["Against 15 barriers of small molecules on Ru, Rh, Ir and NiAl, derived from measurements (three are those of functionals that match molecular beams, one of them RPBE), the mean absolute error was 0.41 eV (46% of the mean size) in rev-vdW-DF2, 0.50 (55%) in r²SCAN+rVV10, 0.35 (39%) in optB88-vdW and 0.16 (18%) in RPBE. On average rev-vdW-DF2 put the 7 from the gas 0.56 eV (77%) too low, the 5 splittings on the surface 0.29 eV (31%) too low and the 3 recombinations 0.28 eV (22%) too high. In rev-vdW-DF2, 29 differences between them of over 0.2 eV (0.87 on average) were 58% off, and 86% had the right sign. So rev-vdW-DF2 missed our pass mark (0.2 eV and 25%, with differences under 50% off and 85% right in sign). RPBE met it. Trends between faces are barely tested. No measured case had a halogen, a precursor or a large ligand, or was on Mo or a silicide.", "That check is of clean faces. Among spectators only two values were checked, water's binding among O on Ru and CO's barrier to burning among O on Rh (with 0.44 of a layer, against the measured 0.5), and the mean absolute error was 0.18 eV (20% of the mean size) in rev-vdW-DF2, 0.33 (37%) in r²SCAN+rVV10, 0.18 (21%) in optB88-vdW and 0.27 (30%) in RPBE. These are too few for a pass.", "A lower arrangement may exist. A fragment that is no step's reactant has seldom had such a start.", "Of 161 random states and tops on covered faces, a search twice as long from another seed found one lower by over 0.1 eV for 29 (18%), by 1.12 eV at most, and only a higher one for 25. It found one for 1 of the 2 that had none.", "In 14 random cases with no spin in the narrower cells, VASP's r²SCAN+rVV10 gave the saddles' heights over their two ends within 0.008 eV of this program's on average (1.0% of their mean size), and 0.04 eV at worst."], "outcome": "In DFT a rough band between a minimum of the reactants and one of the products showed no saddle above both, so the top is the highest minimum on it.", "top_above_the_reactants_eV": {"covered": {"rev-vdW-DF2": -0.01, "r²SCAN+rVV10": 0.0, "optB88-vdW": 0.0, "RPBE": 0.01, "range": "0.02 eV, of values near zero (0.01 eV without RPBE)"}, "clean": {"rev-vdW-DF2": 0.01, "r²SCAN+rVV10": 0.02, "optB88-vdW": 0.0, "RPBE": 0.0}}, "top_above_the_free_molecule_eV": {"covered": {"rev-vdW-DF2": -2.63, "r²SCAN+rVV10": -2.99, "optB88-vdW": -2.37, "RPBE": -2.02, "range": "0.97 eV, 39% of their mean size (0.62 eV without RPBE)", "signs": "agree"}, "clean": {"rev-vdW-DF2": -2.77, "r²SCAN+rVV10": -3.19, "optB88-vdW": -2.49, "RPBE": -2.15}}, "top_above_the_products_eV": {"covered": {"rev-vdW-DF2": -0.04, "r²SCAN+rVV10": 0.04, "optB88-vdW": -0.06, "RPBE": -0.34, "range": "0.38 eV, 317% of their mean size (0.10 eV without RPBE)"}, "clean": {"rev-vdW-DF2": 0.01, "r²SCAN+rVV10": 0.05, "optB88-vdW": 0.01, "RPBE": -0.03}}, "reaction_energy_eV": {"covered": {"rev-vdW-DF2": 0.03, "r²SCAN+rVV10": -0.04, "optB88-vdW": 0.05, "RPBE": 0.35, "range": "0.39 eV, 332% of their mean size (0.09 eV without RPBE)", "signs": "differ"}, "clean": {"rev-vdW-DF2": 0.0, "r²SCAN+rVV10": -0.03, "optB88-vdW": 0.0, "RPBE": 0.03}}, "rise_of_the_top_from_the_clean_face_eV": {"rev-vdW-DF2": 0.14, "r²SCAN+rVV10": 0.2, "optB88-vdW": 0.12, "RPBE": 0.13, "range": "0.08 eV, 54% of their mean size (0.08 eV without RPBE)", "signs": "agree"}, "rates": {"about": "By transition-state theory, at kT/h over the highest in free energy of the top and the two sides, with no tunnelling, diffusion or count of equivalent paths. Where two fragments meet, a constant is per site, and is to be multiplied by both coverages. The adsorbate's atoms vibrate harmonically on a rigid slab, with imaginary modes and those under 50 cm⁻¹ raised to that, which understates the entropy of what is loosely bound. They leave out the layer's own vibrations and the entropy of its arrangements.", "°C": [200, 300, 400], "forward": {"rev-vdW-DF2_zero_point_change_to_the_top_eV": 0.0, "rev-vdW-DF2_prefactor_over_the_top_at_300_°C_per_s": "1.3e+13", "log10_rate_constant_per_s": {"rev-vdW-DF2": [12.9, 13.1, 13.1], "r²SCAN+rVV10": [13.0, 13.1, 13.1], "optB88-vdW": [12.8, 12.9, 13.0], "RPBE": [9.6, 10.3, 10.8], "range": [3.4, 2.8, 2.3], "range_without_RPBE": [0.2, 0.2, 0.1]}}, "backward": {"rev-vdW-DF2_zero_point_change_to_the_top_eV": 0.02, "rev-vdW-DF2_prefactor_over_the_top_at_300_°C_per_s": "1.0e+13", "log10_rate_constant_per_s": {"rev-vdW-DF2": [13.0, 13.1, 13.1], "r²SCAN+rVV10": [12.2, 12.4, 12.6], "optB88-vdW": [13.0, 13.1, 13.1], "RPBE": [13.0, 13.1, 13.1], "range": [0.8, 0.7, 0.5], "range_without_RPBE": [0.8, 0.7, 0.5]}}, "from_the_gas": {"about": "Of an ideal gas that is trapped at every collision, and then either leaves or takes this step, on 15 sites a nm². It assumes a free way to where the path begins, which may be a ready hole in the layer, so the real chance may be orders of magnitude lower.", "collisions_per_site_and_s_at_10_Pa": [22000.0, 20000.0, 18000.0], "log10_chance_per_collision_if_the_way_in_is_free": {"rev-vdW-DF2": [0.0, 0.0, 0.0], "r²SCAN+rVV10": [0.0, 0.0, 0.0], "optB88-vdW": [0.0, 0.0, 0.0], "RPBE": [0.0, 0.0, 0.0], "range": [0.0, 0.0, 0.0], "range_without_RPBE": [0.0, 0.0, 0.0]}}}, "in_rev-vdW-DF2": {"apart": {"BH3*": "B to 3 Ir; H to 1 Ir (×3)", "BH2*": "B to 3 Ir; H to 1 Ir (×2)", "H*": "H to 1 Ir"}, "along_the_path": {"before": {"eV_against_the_top_on_the_structures_mesh": 0.0, "parting_B1–H4_Å": 1.34, "bonded": "B to 3 Ir; H to 1 Ir (×3)"}, "top": {"eV_against_the_top_on_the_structures_mesh": 0.0, "parting_B1–H4_Å": 1.34, "bonded": "B to 3 Ir; H to 1 Ir (×3)"}, "after": {"eV_against_the_top_on_the_structures_mesh": -0.36, "parting_B1–H4_Å": 2.04, "bonded": "B to 3 Ir; H to 1 Ir (×2)"}}, "at_the_top": {"bonds_to_the_slab_Å": {"B1–Ir(s)": [2.14, 2.15, 2.15], "H2–Ir(s)": [1.87], "H3–Ir(s)": [1.88], "H4–Ir(s)": [1.82]}, "own_bonds_Å": {"B1–H2": 1.31, "B1–H3": 1.31, "B1–H4": 1.34}, "bader_charge_e": -0.1, "bader_charges_e": {"B1": 1.03, "H2": -0.38, "H3": -0.39, "H4": -0.36}, "work_function_eV": {"the_layer_alone": 3.1, "with_it": 3.05}, "wavenumbers_cm-1": "373 407 430 456 571 633 825 868 1123 1776 1866 1896", "to_the_nearest_spectators_Å": ["H4–H(l) 2.32", "H2–C(l) 2.99", "H3–H(l) 3.28"], "structure_Å": "B1 0.00 0.00 1.36; H2 1.09 -0.60 1.77; H3 -1.07 -0.63 1.77; H4 -0.01 1.28 1.73; Ir(s) -1.39 -0.83 -0.06; Ir(s) 1.39 -0.79 -0.07; Ir(s) 0.00 1.63 -0.05; H(l) 1.34 2.38 3.27; C(l) 3.54 -2.06 2.69; H(l) -2.00 -3.74 2.25"}}, "notes": ["Some of the clean face's values are from a cell of another width.", "On the clean face, the saddle's mode hardly changes the reacting B–H distance, so it's mainly another motion, such as a turn, a slide or an approach to the slab.", "Past the top further bonds part, to give BH* + 2 H*, so the path doesn't end at the equation's products.", "Where a top lies below the reactants or the products, the barrier is only the rise to the higher of those."], "doubts": ["The barrier to getting through the layer from the gas has no estimate here, and may be what limits this step."], "run_times": ["a search for a fragment's layers with the learned potential PET-MAD (270 atoms): 10,262 s on 16 vCPUs (AMD EPYC).", "anneals by molecular dynamics, and relaxations with a learned potential, and not DFT (210 atoms): 48 s on one shared H100.", "relaxations with a learned potential, and not DFT (210 atoms): 1 s on one shared H100.", "rev-vdW-DF2 relaxation of a slab in our DFT code, 4 runs (210 atoms): 426 to 557 s each on 16 vCPUs (AMD EPYC).", "rev-vdW-DF2 single point on a slab in our DFT code, with a search for lower electronic states, 2 runs (210 to 214 atoms): 760 to 1,086 s each on 32 vCPUs (AMD EPYC, Intel Xeon).", "a search for a fragment's poses with the learned potential PET-MAD (154 atoms): 449 s on 16 vCPUs (Intel Xeon).", "a search for a step's saddles with the learned potential PET-MAD, 2 runs (154 to 214 atoms): 1,574 to 2,574 s each on 16 vCPUs (Intel Xeon).", "a search for a fragment's poses among spectators with the learned potential PET-MAD (214 atoms): 981 s on 16 vCPUs (AMD EPYC).", "rev-vdW-DF2 search for a saddle and its ends in our DFT code, with the learned potential PET-MAD choosing the steps (214 atoms): 8,905 s on 16 vCPUs (Intel Xeon).", "r²SCAN+rVV10 single point on a slab in our DFT code, with a search for lower electronic states, 2 runs (210 to 214 atoms): 566 to 612 s each on 32 vCPUs (Intel Xeon).", "optB88-vdW single point on a slab in our DFT code, with a search for lower electronic states, 2 runs (210 to 214 atoms): 194 to 288 s each on 32 vCPUs (Intel Xeon).", "RPBE single point on a slab in our DFT code, with a search for lower electronic states, 2 runs (210 to 214 atoms): 141 to 217 s each on 32 vCPUs (Intel Xeon).", "rev-vdW-DF2 single point on a slab in our DFT code, with a search for lower electronic states (210 atoms): 254 s on 16 vCPUs (Intel Xeon).", "rev-vdW-DF2 force constants of an adsorbate by finite differences in our DFT code (214 atoms): 4,538 s on 16 vCPUs (Intel Xeon)."]}